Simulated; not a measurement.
{"formula": "Ag5ZnIn", "space_group": "P4/mmm", "property": "orbital make-up of the electronic states", "method": {"name": "r²SCAN, with Löwdin's projections of the states", "program": "our DFT code", "known_error": "In our tests on 61 crystals, our DFT code and VASP agreed within 0.05 eV on a centre and 1 point on a share nine times in ten, but another choice of orbitals often changes a share by 10 to 60% of itself, and typically moves a centre by 0.1 eV, or by 0.3 for an early metal's d and 0.7 for a metal's p."}, "notes": ["Our DFT code projects the states on free atoms' orbitals, made orthogonal by Löwdin's method, and our own script averages over energy, so counts and shares are approximate.", "A shell's centre is the mean energy of the middle 80% of its filled states, over all its element's atoms, and its marks are the means around their 10% and 90% points. Its count includes its share of the bonds, so a formally empty shell has one too.", "In our tests against measurement (in arXiv:1505.05245 and arXiv:2007.11150), r²SCAN put the d states of Zn and Cd 1.6 to 3.2 eV too high.", "Energies are from the Fermi level, and states are counted down to −12 eV, or −17 for Zn 3d, In 5s and In 5p. A shell may have gaps between its marks, so its centre is a mean and needn't be a level. Weight in a distant band can pull a mark far out, and the centre too.", "Densities of states are of both spins, and are converged to about 5%, except beside narrow peaks and in dips. Those at the Fermi level are averaged over about 0.1 eV, so beside a steep edge they take in its tail.", "These states are calculated without spin–orbit coupling, which would split In 5p."], "caution": "Some of these results are doubtful; see the notes after them.", "structure": {"cell": {"a": 4.274, "c": 7.059}, "sites": [["Ag", "1a", 0, 0, 0], ["Ag", "4i", 0, 0.5, 0.286], ["Zn", "1b", 0, 0, 0.5], ["In", "1c", 0.5, 0.5, 0]], "relaxed_in": "r²SCAN", "starting_structure": "a calculated one from the Alexandria database"}, "values": {"filled_shells": {"Ag 4d": {"electrons_per_atom": 9.8, "centre_eV": -5.02, "lower_mark_eV": -6.2, "upper_mark_eV": -4.0}, "Zn 3d": {"electrons_per_atom": 10.0, "centre_eV": -7.71, "lower_mark_eV": -7.8, "upper_mark_eV": -6.7}, "In 5s": {"electrons_per_atom": 1.5, "centre_eV": -5.82, "lower_mark_eV": -8.3, "upper_mark_eV": -1.2}, "In 5p": {"electrons_per_atom": 2.6, "centre_eV": -3.19, "lower_mark_eV": -6.3, "upper_mark_eV": -0.4}}, "states_at_the_fermi_level_per_eV_per_atom": 0.33, "mean_states_per_eV_per_atom_in_ranges_from_the_fermi_level": {"−1.5 to 0 eV": 0.29, "−0.3 to 0 eV": 0.35, "0 to 0.3 eV": 0.34, "0 to 1.5 eV": 0.29}, "shares_at_the_fermi_level_percent": {"In 5p": 31, "Ag 4d": 11, "In 5s": 5, "the rest": 53}, "states_at_the_fermi_level_per_eV_per_atom_of_its_element": {"Ag 4d": 0.052, "Zn 3d": 0.006, "In 5s": 0.12, "In 5p": 0.7}}, "ground_state": {"method": "r²SCAN", "program": "our DFT code", "energy_above_hull_meV_per_atom": 87, "magnetic_order": "none"}, "notes_on_the_results": {"notes": ["Within 1.5 eV of the Fermi level the density of states, per eV and atom and averaged over about 0.1 eV, is highest (0.35) at −0.25 eV. Within 1.5 eV of the Fermi level it is lowest (0.22) at −1.20 eV.", "The rest of the states lies in shells that aren't named, such as most elements' outer s, or in no orbital, as between the atoms. At the Fermi level it is so large that the named shells are a poor description. Most metals' empty p shells aren't projected on, so their neighbours' counts and shares take in part of that weight."]}, "run_times": {"this_property": ["Our DFT code, r²SCAN single point with density of states (7 atoms, 320 k-points, 2,250-point k-mesh for the density of states): 76 s on 4 vCPUs (Intel Xeon)."]}}